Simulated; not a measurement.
{"formula": "Sr2CoPtO6", "space_group": "P-1", "property": "Bader charges", "method": {"name": "r²SCAN+U (U = 2.3 eV on Co), with Bader's analysis of the density", "program": "our DFT code", "known_error": "In our tests on over 100 crystals, our DFT code's and VASP's mean charges of an element differed by 0.01 e in the median, and by about 0.3 e at most, in perchlorates, where our DFT code's match a calculation with all the electrons."}, "notes": ["A Bader charge is not an oxidation state: in a salt it's usually smaller, and in an alloy it also counts how the atoms share the space.", "Our own script averages the atoms' charges, and gives any maximum of the density on a bond between two like atoms of a non-metal or metalloid to those atoms.", "Electrons between the atoms, as in an electride, count as an atom's unless the density has a maximum there.", "The values leave out spin–orbit coupling.", "The remaining notes are on the crystal's structure and ground state.", "The magnetic orders were compared without spin–orbit coupling, which is strong on Pt, and can change which is lowest.", "r²SCAN+U can choose the wrong magnetic order, or give one to a crystal that really has none."], "caution": "The crystal's structure or ground state is in some doubt; see the notes after the results.", "values": {"mean_charges_e": {"Sr": 1.63, "Co": 1.75, "Pt": 1.8, "O": -1.14}, "mean_basin_volumes_Å3": {"Sr": 15.4, "Co": 7.4, "Pt": 11.3, "O": 11.9}}, "structure": {"cell": {"a": 5.492, "b": 5.508, "c": 5.524, "alpha": 118.78, "beta": 91.59, "gamma": 118.53}, "sites": [["Sr", "2i", 0.2531, 0.505, 0.7538], ["Co", "1a", 0, 0, 0], ["Pt", "1f", 0.5, 0, 0.5], ["O", "2i", 0.1953, 0.9456, 0.6894], ["O", "2i", 0.2781, 0.0023, 0.2145], ["O", "2i", 0.2811, 0.5083, 0.2243]], "relaxed_in": "r²SCAN+U (U = 2.3 eV on Co)", "starting_structure": "a calculated one from the Alexandria database"}, "ground_state": {"method": "r²SCAN+U", "program": "our DFT code", "energy_above_hull_meV_per_atom": 28, "magnetic_order": "ferromagnetic", "kind_of_order_is_decided_in_this_method": false}, "notes_on_the_results": {"notes": ["The remaining notes are on the crystal's structure and ground state.", "The magnetic order is undecided, since the lowest states are too close to rank with confidence.", "The crystal comes out as a metal with its U, which suits insulators: a U favours moments, and an order of charges or orbitals that would open a gap can be missed."]}, "run_times": {"this_property": ["Our DFT code, r²SCAN+U single point with Bader charges (10 atoms, 810 k-points, spin-polarised): 73 s on 16 vCPUs (AMD EPYC)."]}}